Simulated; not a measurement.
{"formula": "Ag3TaS4", "space_group": "P-43m", "property": "electronic permittivity and Born charges", "method": {"name": "HSE06 perturbation theory, with the ions held, on the structure from r²SCAN+rVV10", "program": "dft", "known_error": "In our tests of HSE06 on 19 crystals without moments, the electronic permittivity was typically 2% from the measured one, and at worst 35% too low."}, "notes": ["The indices and the reflectance, at normal incidence, hold well below the gap and above the vibrations, and the polarisability is by Clausius and Mossotti's relation.", "Tensors have x along a and y in the plane of a and b, and a Born tensor is that of the atom at its site's listed position, with a row for each direction of the field.", "The structure's stability wasn't tested in HSE06.", "The values leave out spin–orbit coupling.", "The remaining notes are on the crystal's structure and ground state.", "r²SCAN+rVV10 puts Cu's and Ag's filled d levels too high, so such a compound's gap is typically 0.6 to 1.1 eV too narrow, and can close."], "structure": {"cell": {"a": 6.015}, "sites": [["Ag", "3c", 0, 0.5, 0.5], ["Ta", "1b", 0.5, 0.5, 0.5], ["S", "4e", 0.2762, 0.2762, 0.2762]], "relaxed_in": "r²SCAN+rVV10", "starting_structure": "a calculated one, made by putting other elements into a structure from the Materials Project or the Crystallography Open Database and relaxing it with the learned potential PET-OMat"}, "values": {"electronic_permittivity": 4.28, "refractive_index": 2.07, "principal_refractive_indices": [2.069, 2.069, 2.069], "birefringence": 0.0, "reflectance_below_the_gap": 0.121, "electronic_polarisability_Å3_per_formula_unit": 27.1, "electronic_permittivity_tensor": [[4.28, 0, 0], [0, 4.28, 0], [0, 0, 4.28]], "born_charges_e": [{"site": "Ag", "mean": 0.47, "tensor": [[0.45, 0, 0], [0, 0.48, 0], [0, 0, 0.48]]}, {"site": "Ta", "mean": 2.36}, {"site": "S", "mean": -0.94, "tensor": [[-0.94, -0.41, -0.41], [-0.41, -0.94, -0.41], [-0.41, -0.41, -0.94]]}]}, "ground_state": {"method": "r²SCAN+rVV10", "program": "dft", "energy_above_hull_meV_per_atom": 34, "magnetic_order": "none"}, "run_times": {"this_property": ["HSE06 single point (8 atoms, 3×3×3 k-mesh): 13 s on 16 vCPUs (AMD EPYC).", "HSE06 DFPT permittivity and Born charges with their ground state (8 atoms, 3×3×3 k-mesh, 4×4×4 k-mesh for the field's response in a reduced basis, 8×8×8 k-mesh for the sum of the electric susceptibility, 2×2×2 k-mesh for the exact exchange in that response): 7.9 min on 16 vCPUs (AMD EPYC).", "Together these used 2.2 vCPU-hours."]}}